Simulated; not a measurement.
{"formula": "Pd8Zn2Al", "space_group": "C2/m", "property": "orbital make-up of the electronic states", "method": {"name": "r²SCAN, with Löwdin's projections of the states", "program": "our DFT code", "known_error": "In our tests on 61 crystals, our DFT code and VASP agreed within 0.05 eV on a centre and 1 point on a share nine times in ten, but another choice of orbitals often changes a share by 10 to 60% of itself, and typically moves a centre by 0.1 eV, or by 0.3 for an early metal's d and 0.7 for a metal's p."}, "notes": ["Our DFT code projects the states on free atoms' orbitals, made orthogonal by Löwdin's method, and our own script averages over energy, so counts and shares are approximate.", "A shell's centre is the mean energy of the middle 80% of its filled states, over all its element's atoms, and its marks are the means around their 10% and 90% points. Its count includes its share of the bonds, so a formally empty shell has one too.", "In our tests against measurement (in arXiv:1505.05245 and arXiv:2007.11150), r²SCAN put the d states of Zn and Cd 1.6 to 3.2 eV too high.", "Energies are from the Fermi level, and states are counted down to −12 eV, or −17 for Zn 3d and Al 3p. A shell may have gaps between its marks, so its centre is a mean and needn't be a level. Weight in a distant band can pull a mark far out, and the centre too.", "Densities of states are of both spins, and are converged to about 5%, except beside narrow peaks and in dips. Those at the Fermi level are averaged over about 0.1 eV, so beside a steep edge they take in its tail.", "The rest of the states lies in shells that aren't named, such as most elements' outer s, or in no orbital, as between the atoms. Most metals' empty p shells aren't projected on, so their neighbours' counts and shares take in part of that weight."], "structure": {"cell": {"a": 13.637, "b": 4.034, "c": 6.028, "beta": 106.03}, "sites": [["Pd", "4i", 0.0979, 0, 0.457], ["Pd", "4i", 0.1763, 0, 0.9231], ["Pd", "4i", 0.3525, 0, 0.7973], ["Pd", "4i", 0.459, 0, 0.2636], ["Zn", "4i", 0.279, 0, 0.3505], ["Al", "2a", 0, 0, 0]], "relaxed_in": "r²SCAN", "starting_structure": "a calculated one from the Alexandria database"}, "values": {"filled_shells": {"Pd 4d": {"electrons_per_atom": 9.4, "centre_eV": -2.73, "lower_mark_eV": -4.7, "upper_mark_eV": -0.9}, "Zn 3d": {"electrons_per_atom": 10.0, "centre_eV": -7.13, "lower_mark_eV": -7.3, "upper_mark_eV": -6.4}, "Al 3p": {"electrons_per_atom": 2.0, "centre_eV": -3.84, "lower_mark_eV": -5.7, "upper_mark_eV": -1.1}}, "states_at_the_fermi_level_per_eV_per_atom": 0.32, "mean_states_per_eV_per_atom_in_ranges_from_the_fermi_level": {"−1.5 to 0 eV": 1.18, "−0.3 to 0 eV": 0.56, "0 to 0.3 eV": 0.32, "0 to 1.5 eV": 0.32}, "shares_at_the_fermi_level_percent": {"Pd 4d": 64, "Al 3p": 9, "the rest": 27}, "states_at_the_fermi_level_per_eV_per_atom_of_its_element": {"Pd 4d": 0.28, "Zn 3d": 0.006, "Al 3p": 0.31}}, "ground_state": {"method": "r²SCAN", "program": "our DFT code", "energy_above_hull_meV_per_atom": 33, "magnetic_order": "none"}, "notes_on_the_results": {"notes": ["Within 1.5 eV of the Fermi level the density of states, per eV and atom and averaged over about 0.1 eV, is highest (2.01) at the lower end of that range. Within 1.5 eV of the Fermi level it is lowest (0.29) at the upper end of that range."]}, "run_times": {"this_property": ["Our DFT code, r²SCAN single point with density of states (11 atoms, 486 k-points, 3,468-point k-mesh for the density of states): 72 s on 16 vCPUs (AMD EPYC)."]}}